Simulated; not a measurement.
{"formula": "Cs2SnBr5F", "space_group": "I4mm", "property": "refractive index and optical absorption", "method": {"name": "r²SCAN+rVV10 by independent particles, moved to HSE06's gap, without excitons, local fields, phonons or spin–orbit coupling", "program": "dft", "known_error": "In our tests on 54 crystals with direct gaps over 1.2 eV, it missed the refractive index measured below the gap by 3% on average, while Abbe numbers were about a quarter too high, and absorption near the edge was often only half the measured."}, "notes": ["The onsets share the error of HSE06's gap. In our tests on 31 oxides and halides of Zn, Cd, Ga, In, Ge, Sn or Sb, HSE06's gap was nearly always narrower than the measured one, by 0.55 eV on average.", "The remaining notes are on the crystal's structure and ground state.", "The gap of a halide in r²SCAN+rVV10 is typically 25 to 35% too narrow, by our tests."], "caution": "Some of these results are doubtful; see the notes after them.", "structure": {"cell": {"a": 7.557, "c": 10.624}, "sites": [["Cs", "4b", 0, 0.5, 0], ["Sn", "2a", 0, 0, 0.2497], ["Br", "2a", 0, 0, 0.0033], ["Br", "8c", 0.2449, 0.2449, 0.252], ["F", "2a", 0, 0, 0.4355]], "relaxed_in": "r²SCAN+rVV10", "starting_structure": "a calculated one from the Alexandria database"}, "values": {"refractive_index_at_long_wavelengths": 1.81, "electronic_permittivity": 3.28, "refractive_index_at_589_nm": 1.86, "refractive_index_at_589_nm_by_polarisation": {"across c": 1.88, "along c": 1.83}, "birefringence_at_long_wavelengths": 0.039, "birefringence_at_589_nm": 0.042, "abbe_number": 19, "onset_of_direct_absorption_at_1_per_μm_eV": 3.19, "onset_above_band_gap_eV": 0.38, "onset_of_direct_absorption_at_10_per_μm_eV": 3.97, "direct_absorption_at_589_nm_per_μm": 0, "efficiency_of_an_ideal_solar_cell_0.5_μm_thick_by_direct_absorption_percent": 3.0}, "ground_state": {"method": "r²SCAN+rVV10", "program": "dft", "energy_above_hull_meV_per_atom": 31, "magnetic_order": "none"}, "notes_on_the_results": {"notes": ["Every transition is moved up by 0.71 eV, which makes the least direct gap 2.82 eV, as in HSE06. That is also its band gap.", "The transition across r²SCAN+rVV10's least direct gap, at Γ, is forbidden or nearly so: its Kane energy 2|p|²/m is under 0.01 eV. The first transition at that point whose mean Kane energy is 1 eV or more lies 0.45 eV higher.", "Direct absorption that is under 1 per μm, but can still matter in a thick piece, begins at the least direct gap of 2.82 eV.", "Some polarisation reaches 1 per μm at 3.09 eV, and at 3.27 eV all of them do, a spread of 0.17 eV. By axis, it is first reached at 3.09 eV across c and 3.27 eV along c.", "Up to 10 eV, the mean ε₂, smoothed by 0.1 eV, has peaks of 1.2 at 4.2 eV, 0.65 at 5.5 eV, 1.1 at 6.2 eV and 4.7 at 8.4 eV.", "Sunlight (AM1.5G) offers 3.0 mA/cm² above the band gap of 2.82 eV, of which a film 500 nm thick on a mirror, with no reflection at its front, absorbs 1.3. With only the radiative loss of a perfect absorber with that gap, a film's efficiency would be 3.0%.", "Spin–orbit coupling, which is left out, narrows the least direct gap by 0.07 eV, and may move the onsets by as much."]}, "run_times": {"this_property": ["HSE06 single point with band energies (9 atoms, 3×3×3 k-mesh, bands at 3 k-points): 22 s on 16 vCPUs (Intel Xeon).", "r²SCAN+rVV10 single point with independent-particle optics (9 atoms, 75 k-points, 90 bands, k·p interpolation between the k-points): 41 s on 4 vCPUs (Intel Xeon).", "r²SCAN+rVV10 single point with independent-particle optics (9 atoms, 75 k-points, 1 k-point for the optics, 19 empty bands): 36 s on 4 vCPUs (Intel Xeon).", "Together these used 11 vCPU-minutes."]}}